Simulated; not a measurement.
{"formula": "CrPt2Cu", "space_group": "Pmmm", "property": "relaxed structure and formation energy", "method": {"name": "r²SCAN", "program": "our DFT code", "known_error": "On magnetic metals in our tests, it missed measured formation enthalpies by 0.08 eV per atom and volumes by 2% on average. Its competing phases and elements may have used any of our builds. Put on one zero, their energies agreed within 0.13 meV per atom in nine of ten, but about one magnetic run in fifty ended in another state."}, "notes": ["A learned potential took the relaxation's first steps, and DFT finished it. No distortion of lower symmetry was looked for, except any that an order of spins or orbitals brings, so the crystal may be unstable against one.", "The values with spin–orbit coupling rest on a further run, with no atom moved and the spins started along c. All the others leave it out. In our tests on six compounds, our DFT code and VASP differed by 0.01 eV per atom on average in the coupling's effect on the formation energy.", "The hull is built from a list of measured and predicted phases of these elements, in the same method. Most of those were relaxed by a learned potential and then loosely by DFT, which in a few left the potential's cell as it was.", "In our tests the cohesive energies of 22 transition metals missed by 0.4 eV per atom on average, and a compound carries its elements' errors in proportion.", "The states at the Fermi level are averaged over about 0.1 eV.", "The formation energy is relative to antiferromagnetic bcc Cr, fcc Pt and fcc Cu.", "Our list of phases has no other structure of this formula, so none was compared.", "r²SCAN puts the magnetic metals Cr, Fe and Co too low in energy beside many of their compounds, so one that has been made can seem unstable, most of all where that element is among its competing phases. In our tests, the formation energies of CoSb, Co₂P, Zr₂Co, HfCo₂, FeGe, FeSi and Cr₃Si lay about 0.1 to 0.2 eV per atom above measured ones, but those of Pt's alloys with Cr or Fe (CrPt₃, FePt, FePt₃ and Fe₃Pt) lay about as far below.", "r²SCAN can give a metal moments that are too large, or that the real one lacks, and can choose the wrong order."], "structure": {"cell": {"a": 2.769, "b": 3.639, "c": 5.514}, "sites": [["Cr", "1a", 0, 0, 0], ["Pt", "2t", 0.5, 0.5, 0.2521], ["Cu", "1c", 0, 0, 0.5]], "relaxed_in": "r²SCAN", "before_relaxation": {"source": "a calculated one from the Alexandria database", "space_group": "Pmmm", "cell": {"a": 2.825, "b": 3.621, "c": 5.541}, "sites": [["Cr", "1a", 0, 0, 0], ["Pt", "2t", 0.5, 0.5, 0.2499], ["Cu", "1c", 0, 0, 0.5]]}}, "values": {"formation_energy_eV_per_atom": -0.336, "energy_above_hull_meV_per_atom": 2, "cohesive_energy_eV_per_atom": 5.02, "band_gap_eV": 0.0, "states_at_fermi_level_per_eV_per_atom": 0.57, "unenhanced_sommerfeld_coefficient_mJ_per_K2_per_mol_of_atoms": 1.34, "density_g_per_cm3": 15.12, "volume_Å3_per_atom": 13.89, "magnetic_order": "antiferromagnetic", "kind_of_order_is_decided_in_this_method": true, "net_moment_μB_per_formula_unit": 0.0, "formation_energy_with_spin_orbit_eV_per_atom": -0.322, "band_gap_with_spin_orbit_eV": 0.0, "states_at_fermi_level_with_spin_orbit_per_eV_per_atom": 0.56, "dimensions_of_bonding": 3, "is_polar": false, "nearest_neighbours_Å": {"Pt–Cu": 2.66, "Cr–Pt": 2.68}, "neighbours": {"Cr": "8 Pt at 2.68 Å, 2 Cu at 2.76 Å and 2 Cr at 2.77 Å [cuboctahedron]", "Pt": "4 Cu at 2.66 Å, 4 Cr at 2.68 Å and 4 Pt (1 at 2.73, 2 at 2.77 and 1 at 2.78 Å) [cuboctahedron]", "Cu": "8 Pt at 2.66 Å, 2 Cr at 2.76 Å and 2 Cu at 2.77 Å [cuboctahedron]"}, "lowest_mixture_of_other_formulas": [{"formula": "CrPt2", "space_group": "I4/mmm", "share_of_atoms": 0.5, "formation_energy_eV_per_atom": -0.413, "structure_is_from": "our own calculations"}, {"formula": "PtCu3", "space_group": "Pm-3m", "share_of_atoms": 0.333, "formation_energy_eV_per_atom": -0.158, "structure_is_from": "the Materials Project"}, {"formula": "CrPt", "space_group": "P4/mmm", "share_of_atoms": 0.167, "formation_energy_eV_per_atom": -0.477, "structure_is_from": "the Materials Project"}], "energy_above_that_mixture_meV_per_atom": 2}, "run_times": {"relaxation_and_ground_state": ["The learned potential PET-OMat, first guess at the structure, which DFT may not use (4 atoms): 19 s on 4 vCPUs (Intel Xeon).", "Our DFT code, r²SCAN single point, 16 runs: from 8 s (4 atoms, 180 k-points, spin-polarised) to 41 s (8 atoms, 420 k-points, spin-polarised, light settings) on 4 vCPUs (Intel Xeon), summing to 6.5 min.", "Our DFT code, r²SCAN single point, 8 runs (spin-polarised): from 18 s (16 atoms, 240 k-points, light settings) to 2.3 min (16 atoms, 1,152 k-points) on 16 vCPUs (Intel Xeon), summing to 6.3 min.", "Our DFT code, r²SCAN relaxation, 7 runs (spin-polarised): from 14 s (4 atoms, 700 k-points, 5 steps) to 3.3 min (16 atoms, 1,152 k-points, 4 steps) on 16 vCPUs (Intel Xeon), summing to 6.8 min.", "Our DFT code, r²SCAN single point with band energies (16 atoms, 1,152 k-points, bands at 160 k-points, spin-polarised): 2.2 min on 16 vCPUs (Intel Xeon).", "Our DFT code, r²SCAN single point with density of states (16 atoms, 96 k-points, 768-point k-mesh for the density of states, spin-polarised): 49 s on 16 vCPUs (Intel Xeon).", "Our DFT code, r²SCAN+SOC single point with density of states (16 atoms, 96 k-points, 768-point k-mesh for the density of states): 2.3 min on 16 vCPUs (Intel Xeon).", "Together these used 5.4 vCPU-hours."]}}